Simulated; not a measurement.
{"formula": "BaSi6N8", "space_group": "Imm2", "property": "large polarons", "method": {"name": "r²SCAN, by Fröhlich's model and Feynman's solution of it, from the band masses, the Born charges and the vibrations at Γ", "program": "dft", "known_error": "In our tests on six simple semiconductors and halides, the electrons' coupling lay within 20% of the value that follows from measurements in five (listed by Devreese, arXiv:cond-mat/0004497) and was half of it in CuCl (whose measured phonon we took from memory), and holes, edges of d or f bands and compounds of Pb, Bi or Po weren't tested."}, "notes": ["Masses are in electron masses, at the polar phonons' energy from each band edge, and α is the Fröhlich coupling. The model leaves out short-range forces, which can trap a carrier whatever its α.", "Here k is in the reciprocal vectors of the cell that is given.", "The remaining notes are on the crystal's structure and ground state.", "The gap in r²SCAN is typically 20 to 30% too narrow, by our tests."], "values": {"electron_frohlich_coupling": 2.35, "electron_polaron_binding_meV": 154, "electron_polaron_mass_m_e": 2.1, "hole_frohlich_coupling": 3.06, "hole_polaron_binding_meV": 202, "hole_polaron_mass_m_e": 3.9, "mean_longitudinal_polar_phonon_meV": 63}, "structure": {"cell": {"a": 7.938, "b": 9.357, "c": 4.841}, "sites": [["Ba", "2a", 0, 0, 0], ["Si", "4d", 0, 0.3715, 0.4835], ["Si", "8e", 0.2011, 0.3391, 0.9884], ["N", "4c", 0.2154, 0, 0.5445], ["N", "4d", 0, 0.3176, 0.1386], ["N", "8e", 0.1794, 0.2982, 0.6371]], "relaxed_in": "r²SCAN", "starting_structure": "a calculated one from the Materials Project"}, "ground_state": {"method": "r²SCAN", "program": "dft", "energy_above_hull_meV_per_atom": 0, "magnetic_order": "none"}, "notes_on_the_results": {"notes": ["ε∞ is 4.43 and ε₀ is 10.7, and 1/ε∞ − 1/ε₀, as a mean over directions, is 0.132. The longitudinal polar modes that screen most lie between 14 and 143 meV. One mean stands for them only roughly.", "Electrons, at a point near k = (0, 1, 0.17): the conductivity mass is 1.3, and α uses ⟨√m⟩² = 1.2. Summed over the polar modes, α is 2.35, and with a mean phonon of 63 meV the length √(ħ/2mω) is 7.1 Å. The polaron is bound by 154 meV, and its mass is 2.1.", "Holes, at the zone-boundary point k = (0.5, 0, 0.5): the conductivity mass is 1.8, and α uses ⟨√m⟩² = 2.0. Summed over the polar modes, α is 3.06, and with a mean phonon of 63 meV the length √(ħ/2mω) is 5.4 Å. The polaron is bound by 202 meV, and its mass is 3.9. With the band's anisotropy, the coupling adds to the polaron's mass, to first order, as α = 3.67 would in a round band. By direction and band, the masses run from about 1.0 to 6.4 or more, so one mass stands for them only roughly. So heavy a carrier, with so short a length, may really be a small polaron, which this model doesn't describe. Another valley at the zone-boundary point k = (0.5, 0.5, 0), 0.09 eV further from the gap, is left out.", "Each band within 0.12 eV of an edge is calculated out to 0.4 Å⁻¹ from it, and interpolated smoothly between the calculated directions. The conductivity mass is from the carriers' mean squared speed in those bands, by Boltzmann's weights. Their kT is set to two fifths of the phonons' energy, so that a parabolic band's current would be carried at that energy.", "For the coupling and the range of masses, a band is taken as a parabola in each direction, which understates α and the polaron's mass where it flattens further out. Where it doesn't reach the phonons' energy, the parabola is fitted where it comes nearest to that, and is rough. In the coupling, a split-off band counts by its Boltzmann factor at 300 K, or is left out if it's over 0.04 eV away and flat in some direction. A polaron's mass is the conductivity mass times the factor that Feynman's whole solution gives for the ellipsoid that best fits its band."]}, "run_times": {"this_property": ["r²SCAN DFPT Γ-point phonons, permittivity and Born charges with their ground state (15 atoms, 45 k-points, 96-point k-mesh for the field's response in a reduced basis): 1.7 min on 16 vCPUs (AMD EPYC).", "r²SCAN single point with band energies, 2 runs (15 atoms, 45 k-points): 7 s (bands at 106 k-points) and 7 s (bands at 105 k-points) on 16 vCPUs.", "r²SCAN single point with band energies, 5 runs (15 atoms, 45 k-points): from 7 s (bands at 15 k-points) to 42 s (bands at 169 k-points) on 4 vCPUs, summing to 75 s.", "Together these used 36 vCPU-minutes."]}}